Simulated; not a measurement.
{"formula": "NiPdSi2", "space_group": "P2_1/m", "property": "vacancy", "of": {"defect": "Pd vacancy", "charge": 0}, "method": {"name": "r²SCAN supercell, relaxed in a fixed cell", "program": "dft", "known_error": "In 25 pure metals the vacancy's energy was 0.3 eV from the measured one on average and up to 1.1 eV off; no alloy or metallic compound was checked, and of magnetic compounds only two oxides, whose O vacancies were 0.3 and 0.9 eV too high."}, "notes": ["It is in a supercell of 64 atoms that repeats every 10.4 Å.", "In the compound the chemical potential of Pd is at most its element's, and wherever it is lower, the vacancy costs less by as much."], "caution": "The crystal's structure or ground state is in some doubt; see the notes after the results.", "structure": {"cell": {"a": 5.359, "b": 3.41, "c": 5.86, "beta": 90.45}, "sites": [["Ni", "2e", 0.0071, 0.25, 0.3098], ["Pd", "2e", 0.5031, 0.25, 0.1958], ["Si", "2e", 0.1587, 0.25, 0.9208], ["Si", "2e", 0.704, 0.25, 0.578]], "relaxed_in": "r²SCAN", "starting_structure": "an ordered model of a disordered alloy, made by putting other elements into a structure from the Materials Project or the Crystallography Open Database and relaxing it with the learned potential PET-OMat"}, "values": {"formation_energy_with_its_atom_put_in_its_element_eV": 2.33, "the_same_with_no_atom_moved_eV": 2.69, "element_as": "fcc Pd (space group Fm-3m, ferromagnetic in r²SCAN, unlike the real metal; the moments lower it by about 10 meV per atom)", "change_of_net_moment_muB": 0.0}, "ground_state": {"method": "r²SCAN", "program": "dft", "energy_above_hull_meV_per_atom": 38, "magnetic_order": "none"}, "notes_on_the_results": {"notes": ["Relaxing moves the nearest atoms: 6 Si by 0.02 to 0.28 Å inwards; 2 Ni by 0.01 Å outwards on average; 2 Pd by 0.05 Å inwards on average.", "A learned potential (PET-OMat) gave DFT its first guess, and found no other low minimum by pushing the atoms around this vacancy.", "The remaining notes are on the crystal's structure and ground state.", "Another structure of this formula, one from the Materials Project in space group Pmc2_1, lies 9 meV per atom below the crystal."]}, "run_times": {"this_property": ["The learned potential PET-OMat, relaxations of a supercell with a vacancy (63 atoms, 1 defect position): 60 s on 16 vCPUs (AMD EPYC).", "r²SCAN relaxation in a fixed cell, 2 runs (3×3×3 k-mesh, 4 steps): 53 s (63 atoms) and 68 s (64 atoms) on 16 vCPUs (AMD EPYC).", "r²SCAN single point, 5 runs: from 14 s (8 atoms, 1,440 k-points) to 3.1 min (63 atoms, 180 k-points) on 16 vCPUs (AMD EPYC), summing to 7.5 min.", "r²SCAN single point (8 atoms, 216 k-points): 10 s on 4 vCPUs (AMD EPYC).", "Together these used 2.8 vCPU-hours.", "Its runs, timed or not, include those on the perfect crystal, but not any shared ones behind its element's energy."]}}